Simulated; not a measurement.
{"formula": "Ac3Al2TiO9", "space_group": "C2/m", "property": "relaxed structure and formation energy", "method": {"name": "r²SCAN+U (U = 1.4 eV on Ti)", "program": "dft", "known_error": "On oxides and halides with a U in our tests, it missed measured formation enthalpies by 0.03 eV per atom and volumes by 1% on average."}, "notes": ["A learned potential took the relaxation's first steps, and DFT finished it. No distortion of lower symmetry was looked for, except any that an order of spins or orbitals brings, so the crystal may be unstable against one.", "The values with spin–orbit coupling rest on a further run, with no atom moved and the spins started along c. All the others leave it out.", "The hull is built from a list of measured and predicted phases of these elements, in the same method. Most of those were relaxed by a learned potential and then loosely by DFT, which in a few left the potential's cell as it was.", "The energies of the metals with a U, and of O₂, F₂ and Cl₂, each have a shift that is fitted to measured formation enthalpies.", "A label such as Ac1 counts that element's sites, in the structure's order.", "The formation energy is relative to fcc Al, fcc Ac, Ti's fitted energy and O₂'s fitted energy.", "Our list of phases has no other structure of this formula, so none was compared.", "Actinium has no stable isotope, so this crystal is radioactive.", "Its gap is called direct or indirect in the zone of the magnetic cell, which is twice as large as the crystal's primitive cell and folds its bands.", "In our tests on six oxides and oxyhalides of Ti or V with one d electron, the gap in r²SCAN with a U was 0.1 to 0.7 eV too narrow in three, but about 0.8 too wide in the three whose measured gaps are only 0.1 to 0.2 eV.", "r²SCAN+U can choose the wrong magnetic order, or give one to a crystal that really has none.", "A U can give moments to a compound with one d electron that really has none, as it does the metal SrVO₃, and VO₂, whose ions really pair.", "With a U, an order of the d orbitals can distort a crystal far more than it really does."], "caution": "Some of these results are doubtful; see the notes after them.", "structure": {"cell": {"a": 9.633, "b": 5.485, "c": 6.82, "beta": 90.22}, "sites": [["Al", "4i", 0.3326, 0, 0.1621], ["Ac", "2a", 0, 0, 0], ["Ac", "4i", 0.3343, 0, 0.6701], ["Ti", "2c", 0, 0, 0.5], ["O", "2b", 0, 0.5, 0], ["O", "4e", 0.25, 0.25, 0], ["O", "4i", 0.1735, 0, 0.325], ["O", "8j", 0.0857, 0.2553, 0.6761]], "relaxed_in": "r²SCAN+U (U = 1.4 eV on Ti)", "before_relaxation": {"source": "a calculated one from the Alexandria database", "space_group": "P-3m1", "cell": {"a": 5.559, "c": 6.824}, "sites": [["Al", "2d", "1/3", "2/3", 0.1622], ["Ac", "1a", 0, 0, 0], ["Ac", "2d", "1/3", "2/3", 0.6682], ["Ti", "1b", 0, 0, 0.5], ["O", "3e", 0.5, 0, 0], ["O", "6i", 0.1716, 0.8284, 0.3261]]}}, "values": {"formation_energy_eV_per_atom": -3.639, "energy_above_hull_meV_per_atom": 7, "band_gap_eV": 1.47, "gap_is_direct": false, "least_direct_gap_eV": 1.52, "density_g_per_cm3": 8.54, "volume_Å3_per_atom": 12.01, "magnetic_order": "antiferromagnetic", "kind_of_order_is_decided_in_this_method": true, "net_moment_μB_per_formula_unit": 0.0, "formation_energy_with_spin_orbit_eV_per_atom": -3.634, "band_gap_with_spin_orbit_eV": 1.46, "dimensions_of_bonding": 3, "is_polar": false, "nearest_neighbours_Å": {"Al–O": 1.9, "Ti–O": 2.02, "Ac–O": 2.74}, "neighbours": {"Al": "6 O at 1.90 to 1.96 Å [AlO₆ octahedron]", "Ac1 and Ac2": "12 O at 2.74 to 2.83 Å [AcO₁₂ cuboctahedron]", "Ti": "6 O (4 at 2.02 and 2 at 2.06 Å) [TiO₆ octahedron]", "O1 and O2": "2 Al at 1.93 to 1.96 Å (180° apart) and 4 Ac at 2.74 to 2.77 Å", "O3 and O4": "1 Al at 1.90 to 1.91 Å, 1 Ti at 2.02 to 2.06 Å (Al–O–Ti 179 to 180°) and 4 Ac at 2.74 to 2.83 Å"}, "shortest_distances_of_other_pairs_Å": {"Al–Ac": 3.36, "Ac–Ti": 3.38, "Al–Al": 3.86, "Ac–Ac": 3.89, "Al–Ti": 3.92}, "lowest_mixture_of_other_formulas": [{"formula": "AcAlO3", "space_group": "Pm-3m", "share_of_atoms": 0.667, "formation_energy_eV_per_atom": -3.686, "structure_is_from": "the Materials Project"}, {"formula": "AcTiO3", "space_group": "Pnma", "share_of_atoms": 0.333, "formation_energy_eV_per_atom": -3.566, "structure_is_from": "OQMD"}], "energy_above_that_mixture_meV_per_atom": 7}, "notes_on_the_results": {"notes": ["The crystal's structure is within 0.1 Å of space group P-3m1.", "The crystal's relaxation began in space group P-3m1 with 15 atoms in the primitive cell, and didn't keep that symmetry.", "Through its 6 O, Al shares faces with 8 Ac, and corners with 3 Al (Al–O–Al 180°) and 3 Ti. Through its 12 O, Ac1 shares faces with 6 Al, 6 Ac and 2 Ti, and corners with 12 Ac. Through its 12 O, Ac2 shares faces with 5 Al, 6 Ac and 3 Ti, and corners with 12 Ac. Through its 6 O, Ti shares faces with 8 Ac, and corners with 6 Al.", "Occupations of the d shells' natural orbitals, out of 1 for each spin, with U = 1.4 eV on Ti: Ti, majority 0.96, 0.23, 0.21, 0.12 × 2 and minority 0.21, 0.20, 0.11 × 2, 0.09.", "The electrons with a U may settle in several states, and this is the lowest that a search found in this cell. The orbitals with a U have less symmetry than the starting structure, and the atoms were free to follow."]}, "run_times": {"relaxation_and_ground_state": ["The learned potential PET-MAD, first guess at the structure, which DFT may not use (15 atoms): 12 s on 4 vCPUs (AMD EPYC).", "r²SCAN+U single point, 13 runs (15 atoms): from 21 s (60 k-points, light settings) to 65 s (4×4×4 k-mesh, spin-polarised) on 4 vCPUs (Intel Xeon), summing to 9.7 min.", "r²SCAN+U single point, 8 runs (30 atoms, spin-polarised): from 14 s (24 k-points, light settings) to 56 s (36 k-points, light settings) on 16 vCPUs (Intel Xeon), summing to 3.5 min.", "r²SCAN+U search for the lowest filling of the orbitals, 3 runs (spin-polarised, light settings): from 31 s (30 atoms, 12 k-points) to 2.7 min (15 atoms, 18 k-points) on 4 vCPUs (Intel Xeon), summing to 4.5 min.", "r²SCAN+U relaxation, 5 runs (15 atoms, spin-polarised): from 53 s (60 k-points, 7 steps) to 3.1 min (48 k-points, 16 steps) on 16 vCPUs (Intel Xeon), summing to 8.0 min.", "r²SCAN+U single point with band energies, 4 runs (30 atoms, spin-polarised): from 36 s (120 k-points, bands at 10 k-points) to 1.7 min (120 k-points, bands at 75 k-points) on 16 vCPUs, summing to 4.1 min.", "r²SCAN+U+SOC single point with band energies (30 atoms, 24 k-points, bands at 11 k-points): 4.3 min on 16 vCPUs (Intel Xeon).", "Together these used 6.3 vCPU-hours."]}}